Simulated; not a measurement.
{"formula": "AgMoO2(PO4)", "space_group": "P2_1/c", "property": "point defect", "of": {"defect": "interstitial Ag"}, "method": {"name": "r²SCAN supercell at one k-point, searched from several starting structures in PBEsol, relaxed in VASP, given its energies by single points in our DFT code, corrected for its size, and set against HSE06's band edges", "program": "VASP 6.6.1 for the supercells' structures, with our DFT code for their energies, our DFT code for the band edges and the permittivity, our DFT code for the search for higher spins, and pydefect 0.10.1 for the correction", "known_error": "This sort of defect wasn't checked systematically, but donors' levels deeper than 0.1 eV were 0.4 eV from measured ones on average, and anion vacancies' 0.6 eV; formation energies were 0.5 eV off for Schottky and Frenkel pairs, nearly all in halides, and a like calculation of neutral oxygen vacancies was 0.8 eV off. All those tests but the oxygen vacancies' had VASP's energies for the supercells, and not our DFT code's. For those energies the cells weren't relaxed again in our DFT code, which would usually change the energies only slightly. A capture's relaxation and emission peak are more sensitive to that."}, "notes": ["Charges from +3 to −1 were calculated, in a supercell of 144 atoms whose images lie 12.7 Å apart. There, at one mean-value k-point, away from Γ, VASP relaxed twelve defect structures with PBEsol, and then, with r²SCAN, the best at each charge that the defect held. A relaxation stops, often at its first step in the second functional, once it is predicted to gain under 4 meV more in the first or 8 meV in the second, and that gain is counted. One that runs out of steps may have up to 50 meV left. The size correction (after Kumagai and Oba) uses a static permittivity of 12.9 to 18.3 by axis.", "Where Ag has a partly filled d or f shell, its levels are less sure, since r²SCAN misplaces such a shell.", "Only its likeliest places were calculated, so a lower one may have been missed. Only the nearest neighbours are listed, so longer bonds may be left out. In such a compound of Mo, HSE06's gap may be too wide as well as too narrow, and the levels' depths err with it. The edges' error also passes into the formation energies of charged states, and of those with a shallow or localised carrier.", "The remaining notes are on the crystal's structure and ground state.", "r²SCAN puts Cu's and Ag's filled d levels too high, so such a compound's gap is typically 0.8 to 1.5 eV too narrow, and can close."], "caution": "Some of these results are doubtful; see the notes after them.", "values": {"host_band_gap_eV": 3.35, "stable_charges": null, "transition_levels": [{"charges": "+1/0", "above_valence_band_eV": 2.53, "below_conduction_band_eV": 0.83, "kind": "electron localised at the defect"}], "formation_energy_with_fermi_level_at_valence_band_top_eV": {"+1": -1.68, "0": 0.85}, "formation_energy_with_fermi_level_in_mid_gap_eV": -0.01, "growth_for_these_energies": {"favours_the_defect": "most", "chemical_potentials_from_elements_at_0_K_eV": {"Ag": 0.0}, "in_equilibrium_with": ["elemental Ag"]}, "opposite_growth": {"chemical_potentials_from_elements_at_0_K_eV": {"Ag": null}, "in_equilibrium_with": null, "adds_to_formation_energy_eV": null}, "unpaired_electrons": {"+1": 0, "0": 1}, "capture_of_a_carrier": {"charge_before": 0, "captures": "hole", "zero_phonon_line_eV": 2.53, "relaxation_energy_eV": 0.62, "mean_phonon_energy_meV": 90, "huang_rhys_factor": null, "classical_barrier_to_nonradiative_capture_eV": 1.45, "emission_peak_if_radiative_eV": 1.91, "emission_width_at_300_K_eV": 0.57}}, "structure": {"cell": {"a": 6.346, "b": 11.924, "c": 13.408, "beta": 115.66}, "sites": [["Ag", "4e", 0.0829, 0.213, 0.1255], ["Ag", "4e", 0.3725, 0.7019, 0.8587], ["Mo", "4e", 0.1438, 0.1014, 0.8851], ["Mo", "4e", 0.3759, 0.6019, 0.1311], ["P", "4e", 0.1897, 0.1129, 0.4356], ["P", "4e", 0.3663, 0.5414, 0.6233], ["O", "4e", 0.0373, 0.1644, 0.7556], ["O", "4e", 0.0626, 0.5683, 0.1208], ["O", "4e", 0.1072, 0.9613, 0.8581], ["O", "4e", 0.1492, 0.6164, 0.5959], ["O", "4e", 0.1957, 0.2374, 0.4656], ["O", "4e", 0.2741, 0.6752, 0.0078], ["O", "4e", 0.2918, 0.0704, 0.0624], ["O", "4e", 0.2955, 0.096, 0.3526], ["O", "4e", 0.3342, 0.0509, 0.5429], ["O", "4e", 0.444, 0.7037, 0.2316], ["O", "4e", 0.4765, 0.1083, 0.9174], ["O", "4e", 0.4961, 0.5248, 0.7476]], "relaxed_in": "r²SCAN", "starting_structure": "a calculated one from the Materials Project"}, "ground_state": {"method": "r²SCAN", "program": "our DFT code", "energy_above_hull_meV_per_atom": 0, "magnetic_order": "none"}, "notes_on_the_results": {"notes": ["Aligned by the mean electrostatic potential, HSE06's valence-band top lies 0.84 eV below r²SCAN's, and its conduction-band bottom 0.37 eV above r²SCAN's, whose gap is 2.15 eV with the supercell's settings. Unless it is said below, a deep level stays put while those edges move, so its depth changes by that edge's shift.", "The formation energies and levels are from single points in our DFT code with r²SCAN, at the same k-point, on the structures that VASP relaxed: the perfect cell's and the defect's at charges of +3, +2 and +1, and also as the trapped electron distorts it. The elements' energies are our DFT code's too, as the chemical potentials are. The structures, the spins, the orbitals that decide which states count and the relaxation that follows a capture are VASP's. So are r²SCAN's own gap and band edges above, and the energy by which the perfect crystal traps a carrier, which therefore compares only roughly with the energies here.", "At the level (+1/0) the electron is localised on a single Mo (one with 6 O neighbours). Its energy is taken from the orbital that it fills, in the distorted cell with that orbital empty, since r²SCAN would spread it out, and moves with the conduction-band bottom from r²SCAN to HSE06. It isn't known whether the defect can turn negative, since no starting structure put a second electron into the first one's distortion.", "At a charge of +1, it has 5 O at 2.28 to 2.57 Å and 1 Ag at 2.75 Å, and 2 Ag atoms have moved 1.1 to 1.3 Å off their sites. At a charge of 0 the defect has the localised electron. 70% of its orbital is on one Mo, with 10% on one O nearby. The Mo's 6 bonds to O, of 1.72 to 2.13 Å, lengthen by between 0.01 and 0.09 Å. Farther out, one Ag at 4.04 Å moves most, by 0.25 Å.", "At a charge of +3 it or the atoms near it can rearrange, but the best such structure that was found seems to miss being stable by 0.64 eV (which isn't settled) where it comes nearest: it has 2 O at 2.07 Å, and one Ag atom has moved 1.5 Å away from it.", "Where a closed shell's last filled and first empty orbitals lay close in energy and were at least partly localised, our DFT code relaxed it in r²SCAN both without spin and as a triplet. For the charge of +3, where they lay 0.06 eV apart, the triplet puts a hole into the valence band, and so isn't counted as a state of the defect; its total energy is 0.05 eV lower than the closed shell's. With the true, wider gap the defect might hold such a triplet, so the spin at +3 is unsure in r²SCAN. No state with opposed spins and no net moment was sought.", "For the charge of +3 the higher spin is passed over only for how its spread carriers are counted. With the true, wider gap the defect might hold them otherwise than in r²SCAN, and that spin might then be the lower. So the energy at a charge of +3 turns on that, and isn't settled. That leaves the list of stable charges unsettled.", "At a charge of 0 the defect can capture a hole from the valence-band top, which frees 2.53 eV. The atoms then move, by 3.8 amu^½ Å in mass-weighted distance, and give 0.62 eV to phonons, so the emission peaks at 1.91 eV. Of that relaxation, 0.24 eV is the correction for the cell's size, mostly for the ions' polarisation beyond it. The motion and its forces are only those within the cell. By the forces that set off that motion, the phonons' mean energy is 90 meV, and so the Huang–Rhys factor is 7.0. That makes the band 0.56 eV wide at half its height in the cold, and 0.57 eV at 300 K. The two states' parabolas cross 1.5 eV up, which is the classical barrier to capture without light. Any error in HSE06's gap passes into these energies. Stiff modes rule the phonons' mean energy, and far softer ones the atoms' motion, so that Huang–Rhys factor can't be trusted. This isn't the light of a transition within Ag's own d or f shells, which wasn't calculated. The hole is taken from its band's edge, though by this method it first traps itself in this crystal, by 0.62 eV, which would lower the zero-phonon line by as much. In our tests in GaN, this method's emission peaks were 0.15 to 0.9 eV too low.", "This method gives each carrier all of its band edge's move from r²SCAN to HSE06, or none of it, though a carrier may really take a part. Carriers in a wide orbital are given all of it, which raises the calculated state by 1.7 eV at a charge of +3 and 0.8 eV at +2, and may be too much. So the energy at a charge of +3 or +2 turns on that, and isn't settled. That leaves the same results unsettled.", "By this method an electron also traps itself in the perfect crystal, by 0.52 eV, so no more than the rest of its depth binds it to the defect.", "These numbers aren't settled, and are only for information. The charges that came out stable are +1 and 0. With the Fermi level at the valence-band top, the formation energy came out at −1.04 eV at a charge of +3 and −1.40 eV at +2.", "O₂ is taken as no richer than at 1000 K and 1 bar, and all else is at 0 K. With the Fermi level less than 1.68 eV above the valence-band top its energy is below zero, so it would form until it had pushed the Fermi level back.", "A further or more stable competing phase may rule out the chemical potentials that this study found for the opposite growth, so those potentials aren't given."]}, "run_times": {"this_property": ["Our DFT code, r²SCAN single point (72 atoms, 12 k-points): 20 s on 16 vCPUs (Intel Xeon).", "Our DFT code, HSE06 single point with band energies (72 atoms, 6 k-points, bands at 1 k-point): 4.4 min on 32 vCPUs (Intel Xeon).", "Our DFT code, r²SCAN single point with band energies (72 atoms, 24 k-points, bands at 4 k-points): 16 s on 16 vCPUs (AMD EPYC).", "Our DFT code, r²SCAN DFPT Γ-point phonons, permittivity and Born charges with their ground state (72 atoms, 20 k-points, further k-points of its own for the field's response): 19 min on 16 vCPUs (Intel Xeon).", "pydefect, finite-size charge corrections, 24 runs: 2 to 6 s each on 4 vCPUs, summing to 58 s.", "Our DFT code, r²SCAN relaxation of a supercell's atoms, to compare its spins (145 atoms, 1 k-point, 5 steps): 14 min on 4 vCPUs (Intel Xeon).", "Our DFT code, r²SCAN relaxation of a supercell's atoms, to compare its spins (145 atoms, 1 k-point, spin-polarised, 5 steps): 6.1 min on 16 vCPUs (Intel Xeon).", "Our DFT code, r²SCAN single point, 5 runs (1 k-point): from 85 s (145 atoms, charged cell) to 7.0 min (144 atoms) on 4 vCPUs (Intel Xeon), summing to 19 min.", "Our DFT code, r²SCAN single point with band energies (72 atoms, 24 k-points, bands at 12 k-points): 5.2 min on 4 vCPUs (Intel Xeon).", "Its runs, timed or not, include those on the perfect crystal, and any on an element, but not those behind its hull of competing phases."]}}